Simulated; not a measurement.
{"formula": "BaScMg2", "space_group": "P4/mmm", "property": "optical response and colour of a metal", "method": {"name": "r²SCAN", "program": "dft", "known_error": "In our tests on 21 metals, its reflectance near 633 nm missed the measured one by 4 percentage points in the median, but by 19 to 28 in copper, TiN and AuAl₂, and in an earlier test by 38 in VN."}, "notes": ["The spectrum is that of independent particles, without local fields or spin–orbit coupling. The free electrons' damping isn't calculated, but taken as 0.1 eV. The transitions between bands are smeared by 0.1 eV, and their lifetimes, which would smooth peaks and dips, are left out.", "A reflectance is a flat surface's at normal incidence, and the colour is that of its mirror reflection in daylight. They and ε are means over polarisations. The film is free-standing and has that mean ε, and the sunlight is AM1.5G. The sphere is far smaller than the wavelength, and a value for a range is a mean over photon energy.", "These are the figures of the magnetic order that is given, and can change much with that order. The plasma energy and colour can be far off if the moments are false.", "The lowest plasmon is taken as the first energy at which ε₁ rises through zero with an ε₂ under 2, or under 5 if that zero is sharp. The strongest peak of energy loss can lie far higher. Over 8 eV ε₁ often grazes zero, so the plasmon can be many eV wide, and another zero could have counted. Its energy hasn't been tested against measurement."], "caution": "The crystal's structure or ground state is in some doubt; see the notes after the results.", "structure": {"cell": {"a": 3.789, "c": 8.598}, "sites": [["Ba", "1a", 0, 0, 0], ["Sc", "1b", 0, 0, 0.5], ["Mg", "2h", 0.5, 0.5, 0.3081]], "relaxed_in": "r²SCAN", "starting_structure": "a calculated one from the Alexandria database"}, "values": {"unscreened_plasma_energy_of_free_electrons_eV": 3.44, "least_unscreened_plasma_energy_over_polarisations_eV": 2.88, "polarisation_of_plasmon_and_onset": "across c", "lowest_plasmon_eV": 9.48, "interband_onset_eV": null, "reflectance_percent": {"450 nm": 50, "550 nm": 54, "633 nm": 56, "650 nm": 57}, "permittivity_at_633_nm": {"ε1": -4.6, "ε2": 13}, "interband_ε2": {"0.5 eV": 54, "0.75 eV": 46, "1 eV": 27, "1.25 eV": 20, "1.5 eV": 19, "2 eV": 12, "3 eV": 5.9, "5 eV": 4.9}, "plasmonic_quality_−ε1/ε2_at_633_nm": 0.36, "colour_CIELAB": {"L*": 79, "a*": -2, "b*": 4, "C*": 4}, "sunlight_absorbed_by_an_opaque_piece_percent": 41, "daylight_through_a_10_nm_film_percent": 36, "width_of_hyperbolic_range_eV": 0.0, "absorption_of_a_small_sphere_in_water_um2_per_um3": {"400 to 700 nm": 30, "700 to 1350 nm": 7.3}, "mean_interband_ε2_from_800_to_2500_nm": 32}, "ground_state": {"method": "r²SCAN", "program": "dft", "energy_above_hull_meV_per_atom": 92, "magnetic_order": "ferromagnetic", "kind_of_order_is_decided_in_this_method": false}, "notes_on_the_results": {"notes": ["The free electrons' plasma energy is 3.44 eV (3.7 across c and 2.9 along c). The plasmon is given for light polarised across c, where the crystal conducts best. That polarisation's ε₁ first rises through zero at 3.34 eV, but with an ε₂ of 5.8 that is too damped to count as a plasmon. The lowest zero that is sharp, or has little loss, is the plasmon at 9.48 eV.", "Up to 8 eV, the mean ε₂ of the transitions between bands has local peaks of 55 at 0.5 eV and 7.0 at 3.7 eV. For light polarised across c, the ε₂ of the transitions between bands is already over 1 at 0.3 eV, the lowest energy that is looked at, so no onset is given. A clear window, in which it stays under 1 just above the plasmon, is looked for only where the plasmon lies under 5 eV.", "At 633 nm, depending on the polarisation, it reflects 59% across c and 51% along c, a contrast of 8 points.", "The absorption of a small sphere of it in water has no strong, clear peak between 0.5 and 5 eV, but rises to 105 μm² per μm³ by 5 eV. The sphere's plasmon needs ε₁ near −3.5 and a small ε₂.", "From 3.35 eV to 3.65 eV, ε₁ is negative for one polarisation and positive for another, and that is the widest of several such stretches. But to count as hyperbolic it has to be larger in size than ε₂ in both, and no such range is 0.05 eV wide. Within that stretch it comes nearest at 3.52 eV, where ε is 0.83 + 7.0i across c and −2.3 + 4.7i along c.", "The remaining notes are on the crystal's structure and ground state.", "The magnetic order is undecided, since the lowest states are too close to rank with confidence. DFT often gives a metal weak moments that the real one lacks, so this one's may not be real."]}, "run_times": {"this_property": ["r²SCAN single point with independent-particle optics (4 atoms, 1,800 k-points, 900-point k-mesh for the optics, 66 bands, k·p interpolation between the k-points, spin-polarised): 66 s on 4 vCPUs (AMD EPYC)."]}}